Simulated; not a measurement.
{"material": "amorphous Si₅₁B₄₉ oxynitride with 26% N", "nominal_atomic_percent": {"B": 19.19, "N": 15.82, "O": 45.02, "Si": 19.98}, "how_its_cells_were_made": "The learned potential PET-MAD-S 1.6 cooled 6 melts of about 101 atoms (starting temperature 4000 to 4400 K) at 110 to 120 K/ps, with its pressure corrected to DFT's, to 45% of their starting temperature, and then to 300 K in a few ps. VASP, in r²SCAN+rVV10 without spin, then relaxed each glass's atoms and volume at 0 K. Springs kept the hot anions from pairing. So fast a quench leaves more disorder than a real glass has, and the composition may really crystallise or unmix.", "caution": "Some of these results are doubtful; see the notes after them.", "cell": "Number 4 of 6. One cell's values scatter about the glass's.", "atoms_in_the_cell": {"B": 20, "N": 16, "O": 46, "Si": 20}, "structure": {"method": "A learned potential's quench, last relaxed in r²SCAN+rVV10 by our DFT code.", "cubic_cell_side_angstrom": 11.192, "positions_angstrom": {"B": [[9.62, 5.91, 9.17], [3.96, 5.29, 7.91], [5.01, 6.36, 9.89], [7.48, 8.63, 7.31], [6.51, 7.45, 0.35], [9.31, 7.48, 3.75], [6.69, 3.24, 10.1], [6.25, 5.35, 8.31], [1.54, 2.11, 2.61], [7.5, 9.15, 4.03], [1.21, 10.8, 2.26], [10.95, 6.44, 2.32], [2.94, 4.06, 3.23], [3.47, 10.85, 1.1], [0.68, 3.54, 9.97], [3.99, 5.55, 5.41], [4.9, 4.09, 9.97], [9.66, 7.43, 6.16], [9.11, 3.76, 2.5], [1.12, 8.51, 2.85]], "N": [[3.36, 4.63, 4.47], [4.41, 9.92, 1.69], [9.84, 1.13, 8.01], [4.42, 5.32, 10.74], [6.49, 9.24, 7.87], [0.31, 9.68, 2.64], [10.71, 2.71, 10.23], [9.97, 7.11, 9.53], [2.79, 4.67, 1.91], [5.36, 2.71, 10.47], [8.88, 8.86, 3.7], [1.17, 3.11, 8.67], [3.26, 5.34, 6.67], [8.72, 8.07, 7.06], [5.0, 6.17, 8.41], [6.28, 4.36, 9.31]], "O": [[9.29, 4.75, 8.7], [7.94, 2.99, 10.55], [7.04, 6.47, 3.48], [10.8, 10.8, 6.01], [10.56, 2.1, 5.2], [7.2, 5.43, 7.29], [7.17, 6.31, 0.78], [3.73, 7.19, 1.31], [9.67, 6.8, 2.6], [9.51, 4.43, 6.13], [1.18, 0.82, 2.89], [7.85, 4.28, 2.38], [3.46, 1.55, 9.03], [7.83, 10.08, 10.06], [2.41, 2.77, 3.44], [6.63, 8.57, 1.11], [0.8, 4.24, 5.4], [0.04, 5.32, 1.6], [2.74, 2.71, 6.61], [0.9, 0.49, 8.44], [1.33, 4.43, 10.76], [3.79, 0.77, 0.38], [3.76, 4.08, 8.69], [6.75, 10.02, 3.29], [7.15, 0.64, 8.19], [8.41, 0.75, 5.83], [0.79, 7.19, 2.79], [9.18, 9.93, 1.26], [0.96, 2.79, 1.58], [9.2, 0.85, 11.13], [6.86, 0.0, 1.0], [5.36, 11.07, 9.75], [9.65, 0.19, 3.57], [10.6, 9.58, 8.41], [4.86, 7.97, 3.47], [2.44, 8.74, 3.14], [9.53, 2.94, 1.5], [9.54, 6.86, 4.94], [5.14, 6.26, 5.36], [7.86, 2.9, 7.36], [2.12, 10.58, 1.27], [5.32, 5.13, 2.15], [10.86, 7.36, 6.87], [9.91, 4.0, 3.59], [5.73, 7.42, 10.41], [6.86, 8.41, 5.03]], "Si": [[6.66, 10.48, 8.96], [8.26, 10.79, 0.25], [5.94, 7.24, 4.38], [10.85, 10.96, 7.64], [4.57, 1.22, 10.22], [6.89, 5.53, 2.17], [8.29, 1.34, 7.35], [1.27, 4.34, 1.19], [4.06, 5.58, 1.19], [6.13, 9.97, 1.78], [10.09, 8.07, 8.17], [10.49, 3.71, 5.06], [8.44, 4.38, 7.31], [11.18, 1.84, 8.82], [3.81, 8.43, 2.36], [9.32, 2.44, 11.18], [9.8, 9.96, 2.75], [9.87, 0.64, 5.1], [2.78, 2.76, 8.25], [2.38, 4.09, 5.8]]}}, "density": {"method": "The volume that VASP's r²SCAN+rVV10 gave after the learned potential's quench.", "known_error": "It was 4% from the measured density (root mean square) in 45 oxide glasses and dense films.", "g_per_cm3": 2.06}, "thermal_conductivity": {"method": "Calculated by the harmonic theory of Allen and Feldman, in r²SCAN+rVV10 without spin, by our plane-wave PAW DFT code. That relaxed the cell's atoms again at its volume, to 0.003 eV/Å, and found its force constants by perturbation theory, at 500 eV and Γ. They were interpolated to 4×4×4 wavevectors, with the long-ranged forces of the Born charges. A mode's diffusivity sums its couplings to the others by the heat flux, and we gave that sum's delta function a Gaussian's standard deviation of 1.9 meV, which is four spacings of the lower half of the modes. The modes have Bose–Einstein statistics, and the structure is frozen at every temperature. Anharmonicity, the long free paths of sound waves, any electrons' heat and a film's interfaces are left out.", "known_error": "It usually reads low, and it failed its check on films. For about 55 bulk oxide glasses at room temperature, it gave a median 0.8 of the measured value, and 0.65 to 1.1 for eight in ten. About a quarter of those were measured as diffusivities, which we multiplied by our own heat capacities. For 19 oxide and nitride films the median was 0.8 too, but that range was 0.5 to 1.6, and it predicted the changes between one laboratory's films no better than assuming none. In–Zn and In–Ga–Zn oxides read 0.45 to 0.75, and no oxide of Hf or Zr could be checked. Other temperatures are nearly unchecked, and the cold values can be much lower still, as Si₃N₄'s was at 100 K.", "at_300_k_w_per_m_k": 0.745, "along_x_y_and_z_at_300_k_w_per_m_k": [0.792, 0.718, 0.725], "by_temperature_w_per_m_k": {"100 K": 0.333, "150 K": 0.479, "200 K": 0.59, "250 K": 0.676, "300 K": 0.745, "400 K": 0.846, "500 K": 0.913, "600 K": 0.96}}, "dielectric_response": {"method": "Perturbation theory in r²SCAN+rVV10 by our DFT code, on a shifted 2×2×2 mesh, with the ions' part from the harmonic modes at Γ. One soft mode can dominate that part in a cell.", "known_error": "These weren't themselves checked against measurements. In 356 oxide cells both constants were a median 2% above those of a method in VASP, whose static constant erred by about 25% against measured oxides. That one was 1.6 to 1.8 times too high for five of nine films with much La or Zr, and only 0.4 to 0.6 of the four highest measured constants, those of Nb₂O₅, SrTa₂O₆, LaLuO₃ and a bismuth borate.", "electronic_dielectric_constant": 2.37, "static_dielectric_constant": 4.05, "mean_born_charges_e": {"B": 2.08, "N": -1.85, "O": -1.65, "Si": 3.2}}, "notes_on_the_results": {"caution": ["In this cell, as last relaxed in r²SCAN+rVV10 by our DFT code, boron has only two neighbours within 2 Å at 2 of 20 sites. The learned potential's fast quench often leaves such atoms, which a real glass needn't have. In r²SCAN+rVV10, cells with them typically have a harmonic mode at 1,800 to 2,100 cm⁻¹, which cells without them lack."]}, "run_times": ["r²SCAN+rVV10 relaxation, perturbation theory with a field and Allen–Feldman sums in our DFT code (102 atoms): 606 s on 16 vCPUs (AMD EPYC)."]}